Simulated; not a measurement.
{"formula": "Fe6Rh3N", "space_group": "R-3m", "property": "orbital make-up of the electronic states", "method": {"name": "r²SCAN, with Löwdin's projections of the states", "program": "our DFT code", "known_error": "In our tests on 61 crystals, our DFT code and VASP agreed within 0.05 eV on a centre and 1 point on a share nine times in ten, but another choice of orbitals often changes a share by 10 to 60% of itself, and typically moves a centre by 0.1 eV, or by 0.3 for an early metal's d and 0.7 for a metal's p."}, "notes": ["Our DFT code projects the states on free atoms' orbitals, made orthogonal by Löwdin's method, and our own script averages over energy, so counts and shares are approximate.", "A shell's centre is the mean energy of the middle 80% of its filled states, over all its element's atoms, and its marks are the means around their 10% and 90% points. Its count includes its share of the bonds, so a formally empty shell has one too.", "What a shell has below the lowest energy that is counted, as in the 2s bands of N, O and F, is left out, so its count can be short.", "Energies are from the Fermi level, and states are counted down to −12 eV. A shell may have gaps between its marks, so its centre is a mean and needn't be a level. Weight in a distant band can pull a mark far out, and the centre too.", "Densities of states are of both spins, and are converged to about 5%, except beside narrow peaks and in dips. Those at the Fermi level are averaged over about 0.1 eV, so beside a steep edge they take in its tail.", "The rest of the states lies in shells that aren't named, such as most elements' outer s, or in no orbital, as between the atoms. Most metals' empty p shells aren't projected on, so their neighbours' counts and shares take in part of that weight.", "The remaining notes are on the crystal's structure and ground state.", "r²SCAN can give a metal moments that are too large, or that the real one lacks, and can choose the wrong order."], "caution": "The crystal's structure or ground state is in some doubt; see the notes after the results.", "structure": {"cell": {"a": 8.019, "c": 13.16}, "sites": [["Fe", "18h", 0.1136, 0.8864, 0.0901], ["Fe", "18h", 0.1125, 0.8875, 0.4134], ["Rh", "18h", 0.1126, 0.8874, 0.7466], ["N", "3a", 0, 0, 0], ["N", "3b", 0, 0, 0.5]], "relaxed_in": "r²SCAN", "starting_structure": "a calculated one from the Alexandria database"}, "values": {"filled_shells": {"Fe 3d": {"electrons_per_atom": 6.5, "centre_eV": -3.06, "lower_mark_eV": -5.2, "upper_mark_eV": -0.7}, "Rh 4d": {"electrons_per_atom": 8.4, "centre_eV": -2.61, "lower_mark_eV": -4.8, "upper_mark_eV": -0.7}, "N 2p": {"electrons_per_atom": 4.4, "centre_eV": -6.35, "lower_mark_eV": -7.8, "upper_mark_eV": -1.8}}, "states_at_the_fermi_level_per_eV_per_atom": 0.68, "mean_states_per_eV_per_atom_in_ranges_from_the_fermi_level": {"−1.5 to 0 eV": 1.16, "−0.3 to 0 eV": 0.95, "0 to 0.3 eV": 0.74, "0 to 1.5 eV": 0.73}, "shares_at_the_fermi_level_percent": {"Fe 3d": 60, "Rh 4d": 23, "N 2p": 4, "the rest": 12}, "states_at_the_fermi_level_per_eV_per_atom_of_its_element": {"Fe 3d": 0.69, "Rh 4d": 0.53, "N 2p": 0.3}}, "ground_state": {"method": "r²SCAN", "program": "our DFT code", "energy_above_hull_meV_per_atom": 182, "magnetic_order": "ferromagnetic"}, "notes_on_the_results": {"notes": ["Within 1.5 eV of the Fermi level the density of states, per eV and atom and averaged over about 0.1 eV, is highest (1.35) at −1.35 eV. Within 1.5 eV of the Fermi level it is lowest (0.55) at +0.95 eV.", "The remaining notes are on the crystal's structure and ground state.", "The ground state leaves out spin–orbit coupling, which is strong on Rh, and can change or remove the moments, and with them the order and any gap."]}, "run_times": {"this_property": ["Our DFT code, r²SCAN single point with density of states (20 atoms, 6×6×6 k-mesh, 11×11×11 k-mesh for the density of states, spin-polarised): 2.4 min on 16 vCPUs (Intel Xeon)."]}}